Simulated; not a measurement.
{"formula": "SnICl", "space_group": "Pnma", "property": "effective masses", "method": {"name": "r²SCAN+rVV10 without spin–orbit coupling or phonons, as the bare bands' conductivity masses, averaged over each edge's carriers at 300 K", "program": "The DFT code and BoltzTraP2 26.3.1", "known_error": "In our tests against HSE06 with spin–orbit coupling, r²SCAN's mean masses were 8% off for the electrons of 12 semiconductors and 13% off for the holes of nine, which were mostly too light."}, "notes": ["A carrier's mass is the harmonic mean over directions.", "The distance to the next band is the least at one k-point, among the states within 0.1 eV of the edge.", "Spin–orbit coupling on its heavy atoms can change the masses markedly.", "Spin–orbit coupling splits a degenerate valence top, and can make the holes' density-of-states mass lighter.", "Coordinates of k are in the reciprocal axes of the conventional cell.", "The remaining notes are on the crystal's structure and ground state.", "The gap of a halide in r²SCAN+rVV10 is typically 25 to 35% too narrow, by our tests.", "With spin–orbit coupling a gap in r²SCAN+rVV10 is usually too narrow, so it needn't be nearer the real one than the gap without."], "caution": "Some of these results are doubtful; see the notes after them.", "structure": {"cell": {"a": 8.525, "b": 4.384, "c": 10.139}, "sites": [["Sn", "4c", 0.1422, 0.25, 0.1489], ["I", "4c", 0.4901, 0.25, 0.83], ["Cl", "4c", 0.357, 0.25, 0.4466]], "relaxed_in": "r²SCAN+rVV10", "starting_structure": "a calculated one from the Materials Project"}, "values": {"electron_mass_mₑ": 0.51, "electron_masses_by_direction_mₑ": {"along b": 0.25, "along c": 0.65, "along a": 2.7}, "electron_density_of_states_mass_mₑ": 1.4, "effective_density_of_conduction_states_at_300_K_per_cm3": 4.3e+19, "conduction_bottom_at": "near k = (0.08, 0, 0.45)", "distance_to_the_next_conduction_band_eV": 0.0, "hole_mass_mₑ": 1.2, "hole_masses_by_direction_mₑ": {"along b": 0.69, "along a": 1.9, "along c": 1.9}, "hole_density_of_states_mass_mₑ": 3.8, "effective_density_of_valence_states_at_300_K_per_cm3": 1.9e+20, "valence_top_at": "zone-boundary point k = (0, 0.5, 0.5)", "distance_to_the_next_valence_band_eV": 0.0}, "ground_state": {"method": "r²SCAN+rVV10", "program": "dft", "energy_above_hull_meV_per_atom": 0, "magnetic_order": "none"}, "notes_on_the_results": {"notes": ["Two bands meet at the valence top.", "HSE06 puts the conduction bottom near k = (0.16, 0, 0.42), so the electrons' masses may differ from these.", "HSE06 puts the valence top near k = (0.16, 0, 0.42), so the holes' masses may differ from these."]}, "run_times": {"this_property": ["r²SCAN+rVV10 single point with band energies, 6 runs (12 atoms, 36 k-points): from 6 s (bands at 36 k-points) to 26 s (bands at 320 k-points) on 16 vCPUs (AMD EPYC), summing to 1.9 min.", "r²SCAN+rVV10 single point with band energies (12 atoms, 36 k-points, bands at 1 k-point): 14 s on 4 vCPUs (AMD EPYC).", "BoltzTraP2, band interpolation and Boltzmann transport (12 atoms, 6 bands, 712 irreducible k-points): 12 s on 4 vCPUs (AMD EPYC).", "Together these used 32 vCPU-minutes."]}}